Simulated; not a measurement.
{"formula": "Ni3Be2Si2", "space_group": "R3m", "property": "optical response and colour of a metal", "method": {"name": "r²SCAN", "program": "dft", "known_error": "In our tests on 21 metals, its reflectance near 633 nm missed the measured one by 4 percentage points in the median, but by 19 to 28 in copper, TiN and AuAl₂, and in an earlier test by 38 in VN."}, "notes": ["The spectrum is that of independent particles, without local fields or spin–orbit coupling. The free electrons' damping isn't calculated, but taken as 0.1 eV. The transitions between bands are smeared by 0.1 eV, and their lifetimes, which would smooth peaks and dips, are left out.", "A reflectance is a flat surface's at normal incidence, and the colour is that of its mirror reflection in daylight. They and ε are means over polarisations. The film is free-standing and has that mean ε, and the sunlight is AM1.5G. The sphere is far smaller than the wavelength, and a value for a range is a mean over photon energy.", "The lowest plasmon is taken as the first energy at which ε₁ rises through zero with an ε₂ under 2, or under 5 if that zero is sharp. The strongest peak of energy loss can lie far higher. Over 8 eV ε₁ often grazes zero, so the plasmon can be many eV wide, and another zero could have counted. Its energy hasn't been tested against measurement."], "values": {"unscreened_plasma_energy_of_free_electrons_eV": 5.86, "least_unscreened_plasma_energy_over_polarisations_eV": 4.86, "polarisation_of_plasmon_and_onset": "across c", "lowest_plasmon_eV": 21.03, "interband_onset_eV": null, "reflectance_percent": {"450 nm": 37, "550 nm": 51, "633 nm": 64, "650 nm": 65}, "permittivity_at_633_nm": {"ε1": -8.9, "ε2": 12}, "interband_ε2": {"0.5 eV": 51, "0.75 eV": 25, "1 eV": 23, "1.25 eV": 17, "1.5 eV": 18, "2 eV": 11, "3 eV": 7.5, "5 eV": 13}, "plasmonic_quality_−ε1/ε2_at_633_nm": 0.72, "colour_CIELAB": {"L*": 77, "a*": 5, "b*": 17, "C*": 18}, "sunlight_absorbed_by_an_opaque_piece_percent": 38, "daylight_through_a_10_nm_film_percent": 41, "width_of_hyperbolic_range_eV": 0.0, "absorption_of_a_small_sphere_in_water_um2_per_um3": {"400 to 700 nm": 25, "700 to 1350 nm": 5.9}, "mean_interband_ε2_from_800_to_2500_nm": 24}, "structure": {"cell": {"a": 3.762, "c": 18.05}, "sites": [["Ni", "3a", 0, 0, 0], ["Ni", "3a", 0, 0, 0.2539], ["Ni", "3a", 0, 0, 0.5074], ["Be", "3a", 0, 0, 0.1235], ["Be", "3a", 0, 0, 0.6394], ["Si", "3a", 0, 0, 0.3836], ["Si", "3a", 0, 0, 0.8705]], "relaxed_in": "r²SCAN", "starting_structure": "a calculated one from the Open Quantum Materials Database"}, "ground_state": {"method": "r²SCAN", "program": "dft", "energy_above_hull_meV_per_atom": 15, "magnetic_order": "none"}, "notes_on_the_results": {"notes": ["The free electrons' plasma energy is 5.86 eV (6.3 across c and 4.9 along c). The plasmon is given for light polarised across c, where the crystal conducts best. That polarisation's ε₁ first rises through zero at 2.59 eV, but with an ε₂ of 8.3 that is too damped to count as a plasmon. The lowest zero that is sharp, or has little loss, is the plasmon at 21.03 eV.", "Up to 8 eV, the mean ε₂ of the transitions between bands has a local peak of 13 at 5.0 eV. For light polarised across c, the ε₂ of the transitions between bands is already over 1 at 0.3 eV, the lowest energy that is looked at, so no onset is given. A clear window, in which it stays under 1 just above the plasmon, is looked for only where the plasmon lies under 5 eV.", "The absorption of a small sphere of it in water has no strong, clear peak between 0.5 and 5 eV. The sphere's plasmon needs ε₁ near −3.5 and a small ε₂.", "From 2.59 eV to 2.79 eV, ε₁ is negative for one polarisation and positive for another, and that is the widest of several such stretches. But to count as hyperbolic it has to be larger in size than ε₂ in both, and no such range is 0.05 eV wide. Within that stretch it comes nearest at 2.74 eV, where ε is 0.82 + 8.1i across c and −0.63 + 6.6i along c."]}, "run_times": {"this_property": ["r²SCAN single point with independent-particle optics (7 atoms, 864 k-points, 75 bands, k·p interpolation between the k-points): 50 s on 4 vCPUs (Intel Xeon)."]}}